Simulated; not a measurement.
{"formula": "CsAu2F7", "space_group": "C2/c", "property": "point defect", "of": {"defect": "Cs vacancy"}, "method": {"name": "r²SCAN supercell at one k-point, searched from several starting structures in PBEsol, corrected for its size, and set against HSE06's band edges", "program": "VASP 6.6.1, with our DFT code for the band edges and the permittivity, and pydefect 0.10.1 for the correction"}, "notes": ["Charges from +1 to −1 were calculated, in a supercell of 80 atoms whose images lie 11.5 Å apart. There, at one mean-value k-point, away from Γ, VASP relaxed six defect structures with PBEsol, and then, with r²SCAN, the best at each charge that the defect held. A relaxation stops, often at its first step in the second functional, once it is predicted to gain under 4 meV more in the first or 8 meV in the second, and that gain is counted. One that runs out of steps may have up to 50 meV left. The size correction (after Kumagai and Oba) uses a static permittivity of 4.0 to 5.3 by axis.", "The band edges are HSE06's, by our DFT code, 4.0 eV apart. Aligned by the mean electrostatic potential, HSE06's valence-band top lies 1.06 eV below r²SCAN's, and its conduction-band bottom 0.64 eV above r²SCAN's, whose gap is 2.30 eV with the supercell's settings. These values leave out spin–orbit coupling, which narrows the ground state's gap by 0.13 eV. Unless it is said below, a deep level stays put while those edges move, so its depth changes by that edge's shift.", "The remaining notes are on the crystal's structure and ground state.", "In our tests on compounds of Rh, Ir, Pd, Pt or Au with oxygen or a halogen, the gap in r²SCAN was typically 30 to 50% narrower than HSE06's, which may itself be too wide.", "With spin–orbit coupling a gap in r²SCAN is usually too narrow, so it needn't be nearer the real one than the gap without."], "caution": "Some of these results are doubtful; see the notes after them.", "structure": {"cell": {"a": 11.452, "b": 10.803, "c": 7.464, "beta": 125.14}, "sites": [["Cs", "4e", 0, 0.193, 0.25], ["Au", "8f", 0.1868, 0.3999, 0.8533], ["F", "4e", 0, 0.6805, 0.25], ["F", "8f", 0.1322, 0.0333, 0.0486], ["F", "8f", 0.1421, 0.453, 0.4478], ["F", "8f", 0.2328, 0.2509, 0.7628]], "relaxed_in": "r²SCAN", "starting_structure": "a calculated one from the Materials Project"}, "values": {"stable_charges": null, "transition_levels": null, "formation_energy_with_fermi_level_at_valence_band_top_eV": null, "formation_energy_with_fermi_level_in_mid_gap_eV": null}, "ground_state": {"method": "r²SCAN", "program": "our DFT code", "energy_above_hull_meV_per_atom": 0, "magnetic_order": "none"}, "notes_on_the_results": {"notes": ["The defect's levels aren't settled, since at a charge of +1 a run didn't finish or didn't settle.", "The study goes on without counting those runs of the defect, so none of the numbers below is settled. That leaves no calculated state at a charge of +1, though one there may be stable. It may lie far lower, so any formation energy below may be far too high, and any charge beyond those that were calculated is a guess. As the Fermi level rises through the gap, the defect's charge goes from 0 to −1. (0/−1) lies 1.62 eV above the valence-band top and 2.39 eV below the conduction-band bottom: its hole traps itself on a single Au (one with 4 F neighbours). That comes from the closed shell's own orbital, counted from the band edge, which avoids the self-interaction that spreads such a carrier. This level moves with that edge, so HSE06's shift is no part of its depth.", "At a charge of −1, its 12 nearest F (at first 3.06 to 3.71 Å away) move about 0.1 Å outwards. At a charge of 0 the defect has the trapped hole. 57% of its orbital is on one Au, with 25% in all on two F nearby. The Au's 4 bonds to F, of 1.90 to 2.01 Å, hardly change. Farther out, three F at 2.94 to 5.09 Å move most, by 0.57 to 0.74 Å.", "Formation energy, not settled: 0.71 eV with the Fermi level in mid-gap (1.09 eV at the valence-band top and −1.30 eV at the conduction-band bottom), under the conditions of growth that favour the defect most, with a chemical potential, counted from the element at 0 K, of −6.14 eV for Cs, in equilibrium with F₂ gas at 1000 K and 1 bar and solid AuF₃ from the Materials Project. Under the conditions that favour it least, it costs 0.51 eV more. Where the energy is below zero, the defect would form until it had moved the Fermi level.", "At a charge of 0 the defect can capture an electron from the conduction-band bottom, which frees 2.39 eV. Its luminescence isn't settled, since its levels aren't, so these numbers are only for information. The atoms then move, by 12.1 amu^½ Å in mass-weighted distance, and give 1.13 eV to phonons, so the emission peaks at 1.26 eV. Of that relaxation, 0.27 eV is the correction for the cell's size, mostly for the ions' polarisation beyond it. The motion and its forces are only those within the cell. By the forces that set off that motion, the phonons' mean energy is 34 meV, and so the Huang–Rhys factor is 34. That makes the band 0.46 eV wide at half its height in the cold, and 0.61 eV at 300 K. The two states' parabolas cross 0.35 eV up, which is the classical barrier to capture without light. Any error in HSE06's gap passes into these energies.", "At a charge of +1 at least one starting structure didn't settle, or rearranged the whole cell, and is left out."], "on_the_method": {"known_error": "This sort of defect wasn't checked systematically, but donors' levels deeper than 0.1 eV were 0.4 eV from measured ones on average, and anion vacancies' 0.6 eV; formation energies were 0.5 eV off for Schottky and Frenkel pairs, nearly all in halides, and a like calculation of neutral oxygen vacancies was 0.8 eV off."}}, "run_times": {"this_property": ["Our DFT code, r²SCAN single point (20 atoms, 3×3×3 k-mesh): 12 s on 4 vCPUs (Intel Xeon).", "Our DFT code, HSE06 single point with band energies (20 atoms, 3×3×3 k-mesh, bands at 6 k-points): 2.6 min on 16 vCPUs (AMD EPYC).", "Our DFT code, r²SCAN single point with band energies (20 atoms, 48 k-points, bands at 4 k-points): 27 s on 4 vCPUs (Intel Xeon).", "Our DFT code, r²SCAN DFPT Γ-point phonons, permittivity and Born charges with their ground state (20 atoms, 45 k-points, further k-points of its own for the field's response): 76 s on 16 vCPUs (AMD EPYC).", "pydefect, finite-size charge corrections, 14 runs: 2 to 4 s each on 4 vCPUs, summing to 36 s.", "Its runs, timed or not, include those on the perfect crystal, and any on an element, but not those behind its hull of competing phases."]}}